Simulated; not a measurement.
{"formula": "NbWMo2B4", "space_group": "Amm2", "property": "plasma frequency and Fermi velocity", "method": {"name": "r²SCAN", "program": "The DFT code and BoltzTraP2 26.3.1", "known_error": "In our tests on 28 metals, its plasma frequencies missed the measured ones by 13% in the median and were mostly too high, most of all in the magnets Fe and FeSn, at 1.7 and 2.6 times the measured."}, "notes": ["BoltzTraP2 interpolated the bands from 1036 irreducible k-points. The sums over the Fermi surface are at 300 K, without spin–orbit coupling. The plasma frequency is Drude's, unscreened. All electrons are taken to have one mean free path λ, which isn't calculated. Correlations that make electrons heavier are left out."], "structure": {"cell": {"a": 6.196, "b": 3.19, "c": 8.547}, "sites": [["Nb", "2a", 0, 0, 0], ["W", "2b", 0.5, 0, 0.0025], ["Mo", "4c", 0.2537, 0, 0.2912], ["B", "2a", 0, 0, 0.7054], ["B", "2b", 0.5, 0, 0.7072], ["B", "4c", 0.2524, 0, 0.5874]], "relaxed_in": "r²SCAN", "starting_structure": "a calculated one, made by putting other elements into a structure from the Materials Project or the Crystallography Open Database and relaxing it with the learned potential PET-OMat"}, "values": {"plasma_frequency_eV": 5.46, "rms_fermi_velocity_1e5_m_per_s": 5.7, "resistivity_times_mean_free_path_1e-16_ohm_m2": 10.3, "lowest_plasma_frequency_eV": 5.4, "highest_plasma_frequency_eV": 5.57, "resistivity_times_mean_free_path_along_best_axis_1e-16_ohm_m2": 9.34, "resistivity_times_mean_free_path_along_worst_axis_1e-16_ohm_m2": 10.9}, "ground_state": {"method": "r²SCAN", "program": "dft", "energy_above_hull_meV_per_atom": 6, "magnetic_order": "none"}, "notes_on_the_results": {"notes": ["The plasma frequency is 5.57 eV along a, 5.42 along c and 5.40 along b, with a root mean square of 5.46. On their own k-mesh, these sums have 0.37 states per eV and atom at the Fermi level.", "The resistivity times λ is 9.34 × 10⁻¹⁶ Ω m² along a, 10.7 along b and 10.9 along c, with a harmonic mean of 10.3."]}, "run_times": {"this_property": ["r²SCAN single point with band energies (8 atoms, 540 k-points, bands at 168 k-points): 21 s on 4 vCPUs (AMD EPYC).", "r²SCAN single point with band energies, 4 runs (8 atoms, 540 k-points): from 6 s (bands at 320 k-points) to 17 s (bands at 1,036 k-points) on 16 vCPUs (AMD EPYC), summing to 43 s.", "BoltzTraP2, band interpolation and Boltzmann transport, 3 runs (8 atoms, 7 bands): from 7 s (168 irreducible k-points) to 13 s (1,036 irreducible k-points) on 4 vCPUs (AMD EPYC), summing to 29 s.", "Together these used 15 vCPU-minutes."]}}